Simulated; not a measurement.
{"formula": "KBe2B3O7", "space_group": "C2/c", "property": "surface energy and band edges", "of": {"face": "(0 0 1)", "termination": "O, with Be at 0.23 Å beneath it as cut"}, "method": {"name": "r²SCAN on a slab, with HSE06 for the band edges that are marked so", "program": "dft", "known_error": "In our tests on ten faces, ionisation energies were on average 0.4 eV off in HSE06 and 0.8 in r²SCAN, and up to 1.1 and 1.7 too low (MgO), and seven faces' affinities 0.3 and 0.4 eV off on average, and up to 0.9 and 1.2; the surface energy is untested."}, "notes": ["The band edges are the crystal's own, and leave out the face's states in the gap.", "The cut breaks 4.3 Be–O (1.68 Å) and 4.3 K–O (2.84 Å) bonds per nm², for the two new faces together.", "The slab is bare and stoichiometric. A learned potential (PET-OMat) chose its cut and starting positions, from which r²SCAN relaxed it, with its middle held. A reconstruction may have been missed.", "The remaining notes are on the crystal's structure and ground state.", "The gap in r²SCAN is typically 20 to 30% too narrow, by our tests."], "caution": "Some of these results are doubtful; see the notes after them.", "values": {"surface_energy_J_per_m2": 0.29, "ionisation_energy_eV": 7.09, "electron_affinity_eV": 0.92, "ionisation_energy_hse06_eV": 7.96, "electron_affinity_hse06_eV": 0.61, "gap_at_face_eV": 5.94, "filled_surface_states_above_valence_top_eV": 0.24, "tensile_surface_stress_averaged_over_directions_N_per_m": 0.2, "outer_atoms_move_out_from_slab_middle_A": {"O": -0.19}}, "structure": {"cell": {"a": 10.395, "b": 8.984, "c": 6.531, "beta": 114.71}, "sites": [["K", "4e", 0, 0.1777, 0.25], ["Be", "8f", 0.1545, 0.2097, 0.843], ["B", "4e", 0, 0.5502, 0.25], ["B", "8f", 0.2485, 0.0193, 0.1836], ["O", "4e", 0, 0.7024, 0.25], ["O", "8f", 0.1142, 0.4661, 0.2643], ["O", "8f", 0.1502, 0.0705, 0.6969], ["O", "8f", 0.2211, 0.1658, 0.1174]], "relaxed_in": "r²SCAN", "starting_structure": "a measured one from the Crystallography Open Database", "slab": {"atoms": 78, "thickness_A": 17.8, "surface_cell": {"a": 6.87, "b": 6.87, "gamma": 98.3}}}, "ground_state": {"method": "r²SCAN", "program": "dft", "energy_above_hull_meV_per_atom": 8, "magnetic_order": "none"}, "notes_on_the_results": {"notes": ["The gap is wider than any in our tests, so the band edges may be off by more than in those."]}, "run_times": {"this_property": ["The learned potential PET-OMat, first guess at the structure, which DFT may not use (26 atoms): 12 s on 4 vCPUs (AMD EPYC).", "The learned potential PET-OMat, screening and relaxations of candidate slabs, 3 runs: from 3.0 min (at most 128 atoms, 1 face) to 18 min (at most 128 atoms, 13 faces) on 16 vCPUs (AMD EPYC), summing to 27 min.", "r²SCAN relaxation in a fixed cell, 4 runs (cell with vacuum): from 26 s (78 atoms, 9 k-points, 6 steps) to 51 s (156 atoms, 6 k-points, 7 steps) on 16 vCPUs (AMD EPYC), summing to 2.6 min.", "r²SCAN single point, 5 runs (cell with vacuum): from 8 s (52 atoms, 9 k-points) to 87 s (156 atoms, 6 k-points) on 16 vCPUs (AMD EPYC), summing to 2.4 min.", "r²SCAN single point, 3 runs: from 9 s (26 atoms, 45 k-points) to 40 s (52 atoms, 4 k-points, cell with vacuum) on 4 vCPUs, summing to 63 s.", "r²SCAN single point with band energies, 2 runs (cell with vacuum): 40 s (78 atoms, 9 k-points, bands at 20 k-points) and 2.0 min (156 atoms, 6 k-points, bands at 17 k-points) on 16 vCPUs (AMD EPYC).", "r²SCAN single point with band energies, 2 runs (26 atoms, bands at 1 k-point): 9 s (3×3×3 k-mesh) and 10 s (36 k-points) on 4 vCPUs (AMD EPYC).", "HSE06 single point with band energies (26 atoms, 3×3×3 k-mesh, bands at 1 k-point): 12 s on 16 vCPUs (AMD EPYC).", "HSE06 single point, 2 runs (cell with vacuum): 28 s (52 atoms, 4 k-points) and 56 s (104 atoms, 2 k-points) on 16 vCPUs (AMD EPYC).", "Together these used 9.7 vCPU-hours.", "These runs were for 2 cuts of its faces together."]}}